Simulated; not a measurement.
{"material": "amorphous Zn₇₀Zr₂₂In₈ oxide", "family": "amorphous oxide semiconductors", "design": {"base": "Zn", "second": "Zr", "second_percent": 22, "third": "In", "third_percent": 8, "fourth": null, "fourth_percent": 0}, "nominal_atomic_percent": {"In": 3.54, "O": 55.75, "Zn": 30.97, "Zr": 9.73}, "method": "One cell of this glass, which learned potentials quenched from the melt and DFT then relaxed. One cell's values scatter about the glass's. Springs kept the hot anions from pairing. So fast a quench leaves more disorder than a real glass has, and the composition may really crystallise or unmix. VASP then calculated the cells in r²SCAN+rVV10 at one k-point, without spin. A cell counts as relaxed if no force is over 0.15 eV/Å. A learned potential proposes how the ions follow a strain or a field, and directions in which it slides are pinned. That can leave one cell's modulus a fifth too high. The moduli are Voigt's averages, an upper bound. Neighbours are counted within 1.32 times the cation's usual distance to its three nearest anions, and their means are over the cations. The mean bond length averages each kind of bond's median. The formation energy is from the elements' crystals and molecules, whose runs had their own cutoff and k-meshes, with no correction. The electrons' responses are plain r²SCAN's. ε∞ is from our DFT code, by perturbation theory on a 3×3×3 mesh, with the cells as VASP had relaxed them. The ions' part of κ is VASP's, with Born charges from a finite field at one k-point. The spectrum is VASP's, of independent electrons on a 3×3×3 mesh, with the empty bands raised by HSE06's shift. Tauc's line is fitted where α is 30,000 to 200,000 per cm, and no gap is given where it ends well below the cells' lowest transitions. The index is at 633 nm, from our DFT code's ε∞, with that spectrum's dispersion.", "check_against_measurements": {"summary": "Against measurements on dense films and bulk glasses of oxides and oxynitrides, this method's mean error, and its root-mean-square error in a change, were: density 1% low and 5% (45 cases); Young's modulus 18% low and 21% (29 cases); index 1% high and 3% (34 cases); dielectric constant κ 3% low and 37% (76 cases); Tauc gap 13% low and 23% (31 cases, and 1 with no value). Over amorphous materials of all sorts, they were 1% high and 2% for 50 bond lengths, and 1% high and 13% for 53 coordination numbers. No formation energy or thermal conductivity was compared. Those cases had ε∞ from VASP's finite field at one k-point, so the index and κ with our DFT code's ε∞ haven't been compared with measurements.", "properties": {"density": {"bar": "met", "least_change_taken_as_resolved": "12%"}, "Young's modulus": {"bar": "missed, with an error in a change of 21% (23% among films), against a bar of 11% and 64% for predicting no change", "least_change_taken_as_resolved": "26%"}, "refractive index": {"bar": "missed, with an error in a change of 4.1% among films, against a bar of 3.5% and 19% for predicting no change", "least_change_taken_as_resolved": "7%"}, "dielectric constant κ": {"bar": "missed, with an error in a change of 37% (45% among films), against a bar of 15% and 90% for predicting no change", "least_change_taken_as_resolved": "57%"}, "mean bond length": {"bar": "missed, with an error in a change of 2.7% among films, against a bar of 2% and 22% for predicting no change", "least_change_taken_as_resolved": "4%"}, "mean coordination number": {"bar": "missed, with an error in a change of 13% (15% among films), against a bar of 10% and 69% for predicting no change", "least_change_taken_as_resolved": "17%"}}}, "atoms_in_the_cell": {"In": 4, "O": 58, "Zn": 32, "Zr": 10}, "density_g_per_cm3": 5.647, "youngs_modulus_gpa": 87.846, "mean_coordination": 4.804, "mean_bond_length_angstrom": 2.05, "formation_energy_ev_per_atom": -2.139, "static_dielectric_constant": 16.46, "refractive_index": 2.105, "bulk_modulus_gpa": 101.406, "shear_modulus_gpa": 32.401, "electronic_dielectric_constant": 4.256, "hse06_gap_between_levels_at_gamma_ev": 3.219, "failures": [], "structure_from_the_learned_potential": {"cubic_cell_side_angstrom": 10.908, "positions_angstrom": {"In": [[3.0, 0.694, 1.459], [2.526, 8.111, 7.612], [5.4, 6.781, 1.735], [3.474, 8.562, 4.008]], "O": [[4.536, 1.227, 8.053], [4.96, 4.73, 1.962], [5.537, 1.149, 2.198], [9.262, 7.694, 4.002], [5.37, 9.45, 3.925], [8.718, 8.535, 9.122], [8.949, 3.143, 6.262], [6.196, 8.752, 9.139], [4.245, 1.29, 10.76], [1.214, 8.566, 0.169], [0.563, 4.305, 6.767], [7.412, 5.323, 4.732], [4.002, 3.761, 10.332], [6.784, 10.513, 6.908], [6.399, 1.78, 4.926], [4.047, 6.773, 0.131], [3.282, 1.667, 5.201], [10.672, 9.672, 3.074], [0.676, 10.313, 5.473], [9.24, 4.863, 0.94], [9.466, 1.577, 2.436], [0.583, 2.217, 4.925], [6.533, 2.818, 7.373], [1.635, 0.782, 10.649], [3.465, 9.221, 6.051], [3.135, 3.382, 7.581], [6.577, 7.644, 6.236], [3.555, 9.418, 8.989], [2.116, 4.604, 4.023], [8.704, 0.537, 4.685], [7.213, 3.219, 2.448], [1.482, 7.588, 3.515], [7.178, 0.374, 9.626], [5.881, 8.783, 0.822], [3.117, 9.667, 2.211], [4.785, 4.423, 5.365], [1.753, 0.946, 7.735], [2.603, 6.418, 8.842], [9.08, 8.401, 0.756], [4.51, 6.778, 3.714], [9.368, 3.212, 9.424], [6.615, 2.962, 10.619], [9.336, 0.511, 7.588], [1.199, 7.214, 6.2], [3.18, 2.758, 2.033], [1.167, 1.054, 2.463], [5.372, 5.894, 7.953], [9.608, 8.359, 6.529], [0.714, 9.086, 8.439], [8.402, 5.826, 7.314], [10.701, 5.814, 9.08], [1.402, 3.458, 9.89], [9.647, 10.844, 10.637], [10.158, 4.943, 3.657], [1.282, 5.47, 0.993], [7.392, 6.529, 2.149], [7.277, 5.989, 10.086], [7.656, 10.394, 1.978]], "Zn": [[8.795, 8.925, 2.613], [4.315, 5.415, 9.432], [5.629, 6.209, 5.302], [8.542, 6.644, 0.474], [2.504, 4.031, 0.695], [10.318, 3.764, 5.103], [6.037, 1.931, 9.169], [2.187, 2.568, 3.728], [9.715, 4.402, 7.911], [5.595, 10.107, 2.191], [1.538, 4.853, 8.462], [10.309, 7.383, 8.075], [9.03, 1.328, 9.411], [2.049, 6.848, 10.742], [1.261, 8.94, 2.024], [1.526, 2.556, 6.641], [1.903, 10.003, 9.822], [4.583, 8.435, 10.274], [7.353, 4.356, 6.425], [10.749, 4.5, 10.654], [7.986, 4.188, 10.387], [2.638, 0.069, 6.088], [5.315, 10.354, 8.327], [10.39, 9.016, 10.272], [8.336, 6.981, 5.544], [10.753, 0.927, 0.939], [8.441, 9.625, 7.53], [0.88, 5.698, 2.856], [3.992, 4.801, 3.592], [1.609, 5.493, 5.601], [6.012, 9.382, 5.615], [0.191, 10.696, 7.423]], "Zr": [[0.026, 8.421, 4.877], [7.459, 1.302, 3.082], [5.256, 2.908, 1.132], [6.938, 6.947, 8.361], [2.919, 2.058, 9.332], [7.827, 1.415, 6.329], [8.259, 4.896, 2.877], [7.598, 9.648, 10.698], [10.63, 0.682, 3.875], [4.673, 2.686, 6.302]]}}, "structure_relaxed_by_dft": {"cubic_cell_side_angstrom": 10.89, "positions_angstrom": {"In": [[3.004, 0.696, 1.459], [2.517, 8.096, 7.601], [5.399, 6.773, 1.724], [3.461, 8.533, 3.986]], "O": [[4.523, 1.24, 8.032], [4.956, 4.73, 1.945], [5.51, 1.151, 2.209], [9.267, 7.66, 3.981], [5.336, 9.451, 3.925], [8.692, 8.501, 9.089], [8.939, 3.145, 6.274], [6.177, 8.742, 9.134], [4.247, 1.266, 10.73], [1.208, 8.552, 0.155], [0.573, 4.301, 6.745], [7.395, 5.31, 4.745], [4.015, 3.745, 10.309], [6.76, 10.513, 6.909], [6.379, 1.792, 4.927], [4.035, 6.762, 0.133], [3.275, 1.652, 5.194], [10.642, 9.659, 3.073], [0.691, 10.29, 5.458], [9.216, 4.854, 0.942], [9.451, 1.582, 2.421], [0.573, 2.208, 4.927], [6.521, 2.823, 7.371], [1.626, 0.794, 10.636], [3.479, 9.182, 6.04], [3.112, 3.386, 7.572], [6.574, 7.646, 6.237], [3.54, 9.415, 8.969], [2.113, 4.582, 3.999], [8.683, 0.546, 4.679], [7.19, 3.221, 2.458], [1.495, 7.577, 3.499], [7.173, 0.381, 9.623], [5.868, 8.769, 0.825], [3.105, 9.646, 2.194], [4.743, 4.432, 5.372], [1.76, 0.929, 7.727], [2.613, 6.408, 8.815], [9.07, 8.394, 0.747], [4.511, 6.76, 3.712], [9.368, 3.208, 9.411], [6.631, 2.935, 10.615], [9.313, 0.502, 7.572], [1.221, 7.19, 6.174], [3.186, 2.759, 2.021], [1.178, 1.054, 2.475], [5.374, 5.873, 7.925], [9.6, 8.347, 6.507], [0.711, 9.061, 8.416], [8.412, 5.833, 7.326], [10.707, 5.797, 9.071], [1.41, 3.448, 9.883], [9.643, 10.815, 10.614], [10.142, 4.938, 3.646], [1.276, 5.46, 0.985], [7.386, 6.544, 2.162], [7.231, 5.986, 10.092], [7.633, 10.384, 1.969]], "Zn": [[8.755, 8.9, 2.612], [4.327, 5.411, 9.421], [5.613, 6.205, 5.308], [8.531, 6.638, 0.472], [2.51, 4.033, 0.694], [10.298, 3.763, 5.096], [6.016, 1.926, 9.166], [2.175, 2.552, 3.713], [9.732, 4.384, 7.889], [5.563, 10.094, 2.187], [1.575, 4.826, 8.432], [10.277, 7.345, 8.055], [9.021, 1.325, 9.402], [2.036, 6.833, 10.704], [1.236, 8.93, 2.008], [1.529, 2.54, 6.621], [1.887, 9.999, 9.804], [4.555, 8.441, 10.273], [7.342, 4.367, 6.455], [10.729, 4.477, 10.64], [7.973, 4.187, 10.354], [2.642, 0.047, 6.078], [5.288, 10.339, 8.318], [10.37, 8.986, 10.232], [8.326, 6.973, 5.528], [10.739, 0.94, 0.933], [8.417, 9.601, 7.498], [0.878, 5.695, 2.843], [3.989, 4.79, 3.579], [1.651, 5.467, 5.589], [5.943, 9.377, 5.634], [0.187, 10.681, 7.405]], "Zr": [[0.036, 8.397, 4.866], [7.441, 1.302, 3.073], [5.261, 2.909, 1.134], [6.93, 6.948, 8.353], [2.908, 2.048, 9.318], [7.812, 1.42, 6.331], [8.243, 4.903, 2.88], [7.583, 9.637, 10.687], [10.608, 0.677, 3.873], [4.671, 2.676, 6.279]]}}, "run_times": ["melt and quench on the learned potential PET-MAD-S 1.6, 6 runs (97 to 104 atoms): 2,281 to 3,398 s each on 16 vCPUs (AMD EPYC, Intel Xeon).", "r²SCAN response to a field in our DFT code, 4 runs (97 to 104 atoms): 25 to 35 s each on one H100."]}